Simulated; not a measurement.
{"formula": "CaHfIrO6", "space_group": "P-31c", "property": "magnetic ground state among collinear orders", "method": {"name": "r²SCAN", "program": "dft", "known_error": "On insulators without a U in our tests, it told rightly whether a magnet has a net moment or is an antiferromagnet in 124 of 135, missed measured ordered moments by 0.4 μB on average, and gave an order to 9 of 22 that really have none. Its competing phases and elements may have used any of our builds. Put on one zero, their energies agreed within 0.13 meV per atom in nine of ten, but about one magnetic run in fifty ended in another state."}, "notes": ["The moments are spins alone, and a site's is that within a sphere whose radius is about 0.4 of its atom's shortest bond. That holds only a third to three quarters of a 4d or 5d ion's spin.", "The values with spin–orbit coupling rest on a further run, with no atom moved and the spins started along c. All the others leave it out.", "With spin–orbit coupling a gap in r²SCAN is usually too narrow, so it needn't be nearer the real one than the gap without.", "The magnetic orders were compared without spin–orbit coupling, which is strong on Ir, and can change which is lowest."], "caution": "Some of these results are doubtful; see the notes after them.", "structure": {"cell": {"a": 5.295, "c": 9.89}, "sites": [["Ca", "2b", 0, 0, 0], ["Hf", "2c", "1/3", "2/3", 0.25], ["Ir", "2d", "2/3", "1/3", 0.25], ["O", "12i", 0.0209, 0.3739, 0.6412]], "relaxed_in": "r²SCAN", "starting_structure": "a calculated one from the Alexandria database"}, "values": {"magnetic_order": "antiferromagnetic", "net_moment_μB_per_formula_unit": 0.0, "site_moments_μB": {"Ir": [1.15, -1.15], "O": [0.17, -0.17]}, "with_spin_orbit": {"sizes_of_spin_moments_μB": {"Ir": 1.08, "O": 0.16}}, "without_it_on_the_same_k_points": {"sizes_of_spin_moments_μB": {"Ir": 1.15, "O": 0.17}}, "list_of_orders": [{"order": "the ground state's order (spins opposed in 2/3 of the Ir–Ir pairs at 5.29 Å and 2/3 at 5.82 Å)", "energy_meV_per_magnetic_atom": -35}, {"order": "spins opposed in 2/3 of the Ir–Ir pairs at 5.29 Å and half at 5.82 Å", "energy_meV_per_magnetic_atom": -34}, {"order": "spins opposed in 2/3 of the Ir–Ir pairs at 5.29 Å and 1/3 at 5.82 Å", "energy_meV_per_magnetic_atom": -33}, {"order": "spins opposed in none of the Ir–Ir pairs at 5.29 Å and all at 5.82 Å", "energy_meV_per_magnetic_atom": -13.5}, {"order": "parallel spins", "energy_meV_per_magnetic_atom": 0}]}, "ground_state": {"method": "r²SCAN", "program": "dft", "energy_above_hull_meV_per_atom": 69}, "notes_on_the_results": {"notes": ["By their coarse meshes of k-points, the list's energies can be several meV off.", "The magnetic order is undecided, since the states that were compared may fill their orbitals differently. The values are for the one that ends lowest. Spins are opposed in 2/3 of the Ir–Ir pairs at 5.29 Å and in 2/3 at 5.81 Å. The spins form alternating (110) layers, 2.6 Å apart.", "This is the lowest state found from seven collinear starts. The list's distances and energies, per Ir, are from rougher runs with fewer k-points, on the structure relaxed from parallel spins. With the two compared states relaxed and with the full k-points, this state lies 36 meV per Ir below parallel spins. The list leaves out further states, from −6.9 up.", "This order drops a symmetry axis through the Ir ions, whose partly filled d level can then take a filling of its orbitals that parallel spins may have missed. So its difference from parallel spins may not be a coupling of the spins, and the order is in doubt.", "The ground state's band edges weren't searched for again with spin–orbit coupling, so its gap with that may be too wide.", "Without a U, the gap in r²SCAN of a compound with moments on an open d shell can be several times too narrow."]}}